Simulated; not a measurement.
{"formula": "Y2GeBr2", "space_group": "R-3m", "property": "band gap under pressure", "method": {"name": "r²SCAN+rVV10, from cells of slightly less and more volume with the shape and atoms relaxed, at 0 K", "program": "dft", "known_error": "In our tests of r²SCAN on nine mostly stiff crystals without moments, the gap's dE/d ln V was on average 1.0 eV from the measured one and its dE/dP 7 meV per GPa, though a soft crystal's error per GPa can be many times that."}, "notes": ["Its molecules, chains or layers are only weakly bound to one another, so the modulus, and any slope per GPa, is rough."], "caution": "The crystal's structure or ground state is in some doubt; see the notes after the results.", "values": {"gap_slope_with_pressure_meV_per_GPa": -65.0, "gap_slope_with_log_volume_eV": 1.67, "least_direct_gap_slope_with_log_volume_eV": 1.05, "hydrostatic_bulk_modulus_GPa": 25.8}, "structure": {"cell": {"a": 4.116, "c": 29.314}, "sites": [["Y", "6c", 0, 0, 0.3876], ["Ge", "3a", 0, 0, 0], ["Br", "6c", 0, 0, 0.2194]], "relaxed_in": "r²SCAN+rVV10", "starting_structure": "a calculated one, made by putting other elements into a structure from the Materials Project or the Crystallography Open Database and relaxing it with the learned potential PET-OMat"}, "ground_state": {"method": "r²SCAN+rVV10", "program": "dft", "energy_above_hull_meV_per_atom": 0, "band_gap_eV": 0.36, "magnetic_order": "none"}, "notes_on_the_results": {"notes": ["With 1% less and more volume (steps of 0.01 in ln V), and the shape and atoms relaxed, the pressure changes by +0.27 and −0.24 GPa, which is a bulk modulus of 25.8 GPa. Each 1% of volume changes a by 0.17% and c by 0.66%.", "The r²SCAN+rVV10 gap changes by −17 meV when squeezed and by +17 meV when stretched, so dE/d ln V is 1.67 eV and dE/dP is −65.0 meV per GPa.", "The least direct gap changes by −10 meV when squeezed and by +11 meV when stretched, so its dE/d ln V is 1.05 eV and its dE/dP is −40.9 meV per GPa.", "The remaining notes are on the crystal's structure and ground state.", "In r²SCAN+rVV10, a gap as narrow as this crystal's is often half the real one, or less."]}, "run_times": {"this_property": ["r²SCAN+rVV10 relaxation in a fixed cell, 7 runs (5 atoms, 338 k-points): from 4 s to 14 s (both of those: 1 step) on 16 vCPUs, summing to 53 s.", "r²SCAN+rVV10 single point with band energies, 3 runs (5 atoms, 200 k-points, bands at 31 k-points): 10 to 13 s each on 4 vCPUs (Intel Xeon), summing to 36 s.", "Together these used 17 vCPU-minutes."]}}